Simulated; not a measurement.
{"formula": "TeSe2", "space_group": "R-3m", "property": "shifts of the vibrations at Γ with pressure", "method": {"name": "harmonic modes at Γ, from force constants by displacements in r²SCAN+rVV10, in cells with 1% less and more volume, with the shape and atoms relaxed", "program": "The DFT code, with our own scripts for the modes and their slopes", "known_error": "In our tests on 14 insulators without moments, half of 62 measured slopes, all under 10 cm⁻¹ per GPa, were met within 0.4, and nine in ten within 1.1."}, "notes": ["A Grüneisen parameter is −d ln ν/d ln V, and a slope is that times the frequency over the bulk modulus, both at zero pressure and 0 K.", "In our tests, two codes' Grüneisen parameters differed by up to 0.15 for lines above 170 cm⁻¹, and mostly by up to 0.4 for those from 90 to 150, and none under 90 was compared. For a line near 90 cm⁻¹ that pressure softens fast, they were −5.9 and −4.4.", "Polar modes are taken at their transverse frequencies.", "Wavevectors q are in the reciprocal axes of the conventional cell.", "The values leave out spin–orbit coupling."], "caution": "Some of these results are doubtful; see the notes after them.", "values": {"highest_mode_slope_cm-1_per_GPa": 4.5, "highest_mode_gruneisen_parameter": 0.42, "least_gruneisen_parameter_of_modes_from_50_cm-1": 0.1, "modes": [{"frequency_cm-1": 71, "symmetry": "Eu", "allowed_in": "infrared", "gruneisen_parameter": 1.3, "slope_cm-1_per_GPa": 4.3, "kinetic_energy_and_motion": "Te 55%, Se 45%; stretches Te–Se"}, {"frequency_cm-1": 138, "symmetry": "Eg", "allowed_in": "Raman", "gruneisen_parameter": 0.1, "slope_cm-1_per_GPa": 0.4, "kinetic_energy_and_motion": "Se 100%"}, {"frequency_cm-1": 165, "symmetry": "A1g", "allowed_in": "Raman", "gruneisen_parameter": 0.4, "slope_cm-1_per_GPa": 3.0, "kinetic_energy_and_motion": "Se 100%"}, {"frequency_cm-1": 226, "symmetry": "A2u", "allowed_in": "infrared", "gruneisen_parameter": 0.42, "slope_cm-1_per_GPa": 4.5, "kinetic_energy_and_motion": "Te 55%, Se 45%; stretches Te–Se"}], "bulk_modulus_GPa": 21, "percent_change_of_axes_for_1_percent_of_volume": {"a": 0.19, "c": 0.62}}, "structure": {"cell": {"a": 3.92, "c": 20.69}, "sites": [["Te", "3a", 0, 0, 0], ["Se", "6c", 0, 0, 0.4141]], "relaxed_in": "r²SCAN+rVV10", "starting_structure": "a calculated one from the Open Quantum Materials Database"}, "ground_state": {"method": "r²SCAN+rVV10", "program": "dft", "energy_above_hull_meV_per_atom": 48, "magnetic_order": "none"}, "notes_on_the_results": {"notes": ["Its harmonic spectrum, by frozen waves, has a mode of 15i cm⁻¹ at q = (0, 0, 3/2), so the crystal may distort at 0 K, and all of this is for the undistorted structure.", "The remaining notes are on the crystal's structure and ground state.", "The crystal lies 48 meV per atom above another structure of this formula, one from the Materials Project in space group C2, whose strongest bonds, judged by their lengths, form chains.", "In r²SCAN+rVV10, a gap as narrow as this crystal's is often half the real one, or less."]}, "run_times": {"this_property": ["r²SCAN+rVV10 relaxation in a fixed cell, 7 runs (3 atoms, 500 k-points): from 8 s (1 step) to 16 s (3 steps) on 4 vCPUs (AMD EPYC), summing to 82 s.", "r²SCAN+rVV10 finite-difference Γ-point phonons with their ground state, 3 runs (3 atoms, 500 k-points): 16 to 24 s each on 16 vCPUs, summing to 61 s.", "Together these used 22 vCPU-minutes."]}}